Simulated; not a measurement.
{"material": "amorphous Sb₄₀Se₆₀", "family": "infrared chalcogenide glasses", "design": {"base": "Se", "second": "Sb", "second_percent": 40, "third": null, "third_percent": 0, "fourth": null, "fourth_percent": 0}, "nominal_atomic_percent": {"Sb": 40.0, "Se": 60.0}, "method": "One cell of this glass, which learned potentials quenched from the melt and DFT then relaxed. One cell's values scatter about the glass's. The melts were cooled under a load, which was chosen to bring six trial glasses near their measured densities. So fast a quench leaves more disorder than a real glass has, and the composition may really crystallise or unmix. VASP then calculated the cells in r²SCAN+rVV10 at one k-point, without spin. A cell counts as relaxed if no force is over 0.15 eV/Å. A learned potential proposes how the ions follow a strain or a field, and directions in which it slides are pinned. That can leave one cell's modulus a fifth too high. The moduli are Voigt's averages, an upper bound. Neighbours are counted within 0.4 Å of the sum of their covalent radii but not across four-membered rings, and their means are over the atoms. The mean bond length averages each kind of bond's median. The formation energy is from the elements' crystals and molecules, whose runs had their own cutoff and k-meshes, with no correction. The electrons' responses are plain r²SCAN's. The spectrum is of independent electrons on a finer mesh, with the empty bands raised by HSE06's shift. Tauc's line is fitted where α is 100,000 to 400,000 per cm. The index is at 1550 nm, from that spectrum alone. The index leaves out the defects' absorption, below the Tauc gap or under 0.25 eV in r²SCAN. A nearly gapless cell's index can be a fifth from the others'.", "check_against_measurements": {"summary": "Against measurements on chalcogenide films and glasses, this method's mean error, and its root-mean-square error in a change, were: density 3% low and 4% (32 cases, and 1 with no value); Young's modulus 14% low and 20% (32 cases); index 7% high and 11% (18 cases); dielectric constant κ 4% high and 24% (8 cases, and 2 with no value); Tauc gap 22% low and 29% (27 cases). Over amorphous materials of all sorts, they were 1% high and 2% for 50 bond lengths, and 1% high and 13% for 53 coordination numbers. Between like materials the Tauc gap did no better than predicting no change. There were too few cases to judge dielectric constant κ. No formation energy or thermal conductivity was compared.", "properties": {"density": {"bar": "met", "least_change_taken_as_resolved": "10%"}, "Young's modulus": {"bar": "missed, with an error in a change of 20%, against a bar of 13% and 44% for predicting no change", "least_change_taken_as_resolved": "22%"}, "refractive index": {"bar": "missed, with an error in a change of 11%, against a bar of 3.5% and 22% for predicting no change", "least_change_taken_as_resolved": "13%"}, "mean bond length": {"bar": "missed, with an error in a change of 2.7% among films, against a bar of 2% and 22% for predicting no change", "least_change_taken_as_resolved": "4%"}, "mean coordination number": {"bar": "missed, with an error in a change of 13% (15% among films), against a bar of 10% and 69% for predicting no change", "least_change_taken_as_resolved": "17%"}}, "failed": {"Tauc gap, between like materials": "an error in a change of 29%, against a bar of 9% and 24% for predicting no change"}}, "atoms_in_the_cell": {"Sb": 40, "Se": 60}, "density_g_per_cm3": 5.224, "youngs_modulus_gpa": 19.489, "mean_coordination": 2.56, "mean_bond_length_angstrom": 2.64, "formation_energy_ev_per_atom": -0.203, "static_dielectric_constant": 28.091, "refractive_index": 3.318, "tauc_gap_ev": 1.511, "bulk_modulus_gpa": 17.72, "shear_modulus_gpa": 7.401, "electronic_dielectric_constant": 10.516, "hse06_gap_between_levels_at_gamma_ev": 1.445, "failures": [], "structure_from_the_learned_potential": {"cubic_cell_side_angstrom": 14.411, "positions_angstrom": {"Sb": [[13.741, 3.919, 0.526], [10.79, 9.465, 7.343], [11.845, 11.355, 10.648], [0.939, 0.217, 10.644], [7.007, 1.952, 8.29], [5.149, 4.013, 5.107], [13.395, 7.183, 8.835], [2.781, 0.929, 0.607], [14.288, 13.243, 2.794], [1.445, 10.007, 10.17], [4.912, 9.385, 11.491], [7.53, 7.369, 0.64], [12.263, 0.701, 13.097], [9.497, 14.191, 10.138], [8.768, 2.335, 13.891], [12.741, 2.207, 4.127], [1.063, 7.521, 0.119], [12.107, 10.279, 4.01], [10.957, 4.896, 11.564], [9.187, 6.649, 8.628], [5.47, 7.271, 7.711], [4.408, 1.697, 10.537], [1.022, 7.484, 5.085], [11.41, 7.233, 1.018], [4.04, 6.743, 2.724], [4.886, 12.086, 0.318], [4.981, 13.924, 5.802], [7.497, 11.152, 3.622], [1.212, 4.127, 6.832], [5.906, 5.161, 11.712], [6.389, 0.868, 2.35], [13.759, 10.503, 14.13], [9.879, 11.039, 0.7], [11.554, 3.29, 8.098], [8.365, 10.653, 11.677], [6.616, 11.109, 7.794], [9.821, 4.827, 4.52], [1.999, 4.401, 11.582], [14.337, 13.206, 6.779], [2.413, 11.476, 4.394]], "Se": [[1.727, 14.006, 4.982], [12.998, 10.269, 8.545], [10.217, 2.293, 4.812], [13.942, 2.026, 6.527], [8.953, 4.873, 13.35], [0.362, 7.711, 10.971], [14.159, 11.8, 11.818], [13.708, 8.03, 2.045], [10.654, 7.443, 10.645], [11.499, 5.382, 6.553], [11.577, 5.052, 2.694], [14.233, 2.468, 12.813], [3.951, 11.523, 6.471], [11.118, 1.873, 0.702], [1.71, 2.557, 9.633], [7.388, 9.959, 0.126], [13.307, 4.596, 9.598], [7.377, 3.163, 1.564], [5.484, 14.188, 8.343], [1.391, 7.253, 7.638], [5.157, 12.125, 2.927], [3.548, 2.876, 6.785], [9.25, 0.812, 7.749], [9.249, 4.188, 9.467], [3.278, 14.069, 11.687], [12.465, 12.43, 0.863], [2.914, 8.765, 1.519], [7.201, 8.916, 6.523], [10.584, 11.483, 5.774], [3.997, 9.586, 9.102], [0.37, 10.737, 5.886], [9.449, 12.705, 12.815], [6.775, 2.022, 5.244], [6.051, 11.759, 11.396], [2.653, 10.213, 12.472], [1.78, 13.191, 8.641], [8.94, 12.891, 2.395], [5.328, 6.691, 13.789], [0.352, 1.149, 1.79], [4.061, 3.211, 12.762], [3.924, 1.613, 2.85], [6.474, 7.614, 2.991], [1.774, 5.046, 0.592], [7.03, 1.428, 11.019], [12.237, 14.061, 4.157], [7.454, 12.777, 5.773], [12.015, 13.658, 9.489], [9.045, 11.372, 9.049], [5.722, 0.106, 14.259], [3.663, 7.867, 5.054], [1.046, 4.947, 4.381], [3.786, 5.933, 10.363], [6.833, 5.22, 6.753], [12.193, 8.14, 5.466], [10.709, 1.923, 11.377], [6.992, 7.333, 9.985], [11.695, 9.248, 13.291], [10.076, 9.124, 2.76], [2.378, 12.771, 0.769], [12.899, 5.907, 13.472]]}}, "structure_relaxed_by_dft": {"cubic_cell_side_angstrom": 14.509, "positions_angstrom": {"Sb": [[13.821, 4.005, 0.567], [10.809, 9.579, 7.449], [11.926, 11.428, 10.707], [0.911, 0.197, 10.725], [7.124, 2.021, 8.32], [5.215, 3.992, 5.145], [13.441, 7.167, 8.931], [2.82, 0.804, 0.566], [14.339, 13.294, 2.811], [1.442, 10.031, 10.228], [4.893, 9.376, 11.549], [7.487, 7.424, 0.634], [12.357, 0.817, 13.286], [9.521, 14.262, 10.202], [8.832, 2.392, 13.97], [12.956, 2.176, 4.244], [1.042, 7.614, 0.017], [12.05, 10.389, 4.064], [11.05, 4.83, 11.654], [9.299, 6.662, 8.736], [5.595, 7.318, 7.65], [4.449, 1.674, 10.58], [0.965, 7.349, 5.149], [11.602, 7.303, 1.073], [3.983, 6.992, 2.742], [4.863, 12.036, 0.391], [5.001, 14.092, 5.876], [7.578, 11.269, 3.673], [1.362, 4.103, 6.987], [5.953, 5.114, 11.848], [6.358, 0.846, 2.326], [13.788, 10.648, 14.287], [9.934, 11.09, 0.656], [11.671, 3.276, 8.064], [8.385, 10.631, 11.687], [6.635, 11.244, 7.838], [10.169, 4.987, 4.489], [2.074, 4.402, 11.747], [14.398, 13.156, 6.828], [2.433, 11.474, 4.474]], "Se": [[1.628, 14.017, 4.965], [13.073, 10.356, 8.585], [10.433, 2.437, 4.888], [14.003, 2.028, 6.679], [9.025, 4.926, 13.442], [0.364, 7.734, 11.034], [14.207, 11.868, 11.909], [13.88, 8.251, 2.014], [10.783, 7.403, 10.755], [11.64, 5.469, 6.655], [12.231, 5.387, 3.034], [14.242, 2.61, 12.871], [3.951, 11.695, 6.573], [11.193, 2.106, 0.736], [1.729, 2.576, 9.785], [7.429, 9.969, 14.462], [13.391, 4.574, 9.651], [7.259, 3.157, 1.442], [5.613, 14.334, 8.417], [1.361, 7.096, 7.707], [5.181, 12.13, 2.991], [3.742, 2.952, 7.01], [9.354, 0.831, 7.818], [9.353, 4.192, 9.568], [3.271, 14.132, 11.737], [12.408, 12.549, 0.895], [2.974, 8.904, 1.314], [7.234, 9.044, 6.512], [10.56, 11.594, 5.867], [3.919, 9.516, 9.18], [0.42, 10.699, 5.96], [9.475, 12.68, 12.828], [6.848, 2.011, 5.227], [6.067, 11.728, 11.358], [2.635, 10.279, 12.523], [1.762, 13.347, 8.67], [8.955, 12.981, 2.352], [5.32, 6.661, 13.909], [0.277, 0.993, 1.583], [4.163, 3.181, 12.863], [3.885, 1.562, 2.84], [6.416, 7.874, 2.969], [1.771, 5.167, 0.595], [7.097, 1.597, 11.053], [12.288, 14.178, 4.162], [7.451, 12.922, 5.825], [12.037, 13.716, 9.528], [9.036, 11.516, 9.067], [5.645, 14.468, 14.366], [3.481, 8.195, 5.025], [1.427, 4.845, 4.486], [3.836, 5.917, 10.495], [6.992, 5.356, 6.565], [12.164, 8.278, 5.561], [10.791, 1.884, 11.462], [7.018, 7.348, 9.947], [11.775, 9.298, 13.45], [10.101, 9.191, 2.773], [2.378, 12.763, 0.871], [13.014, 5.997, 13.593]]}}, "run_times": ["melt and quench on a learned NEP in LAMMPS, and an anneal on PET-MAD-S 1.6, 6 runs (100 atoms): 774 to 1,370 s each on 4 vCPUs (AMD EPYC, Intel Xeon).", "r²SCAN+rVV10 relaxation in VASP, 6 runs (100 atoms): 333 to 1,267 s each on 16 vCPUs (AMD EPYC, Intel Xeon).", "r²SCAN response to a field in VASP, 3 runs (100 atoms): 1,428 to 6,536 s each on 16 vCPUs (AMD EPYC, Intel Xeon).", "r²SCAN+rVV10 force constants in VASP, 3 runs (100 atoms): 419 to 495 s each on 16 vCPUs (AMD EPYC, Intel Xeon).", "r²SCAN+rVV10 elastic constants in VASP, 6 runs (100 atoms): 641 to 1,276 s each on 16 vCPUs (AMD EPYC, Intel Xeon).", "HSE06 levels in VASP, 4 runs (100 atoms): 137 to 197 s each on 16 vCPUs (AMD EPYC, Intel Xeon).", "r²SCAN optical spectrum in VASP, 4 runs (100 atoms): 421 to 654 s each on 16 vCPUs (AMD EPYC, Intel Xeon).", "r²SCAN response to a field in VASP, with no result: 73 s on 16 vCPUs (Intel Xeon)."]}